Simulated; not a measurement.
{"material": "amorphous Hf₅₃Ti₄₇ oxide", "nominal_atomic_percent": {"Hf": 17.67, "O": 66.67, "Ti": 15.67}, "how_its_cells_were_made": "The learned potential PET-MAD-S 1.6 cooled 6 melts of about 102 atoms (starting temperature 3800 to 4200 K) at 85 to 92 K/ps, with its pressure corrected to DFT's, to 45% of their starting temperature, and then to 300 K in a few ps. VASP, in r²SCAN+rVV10 without spin, then relaxed each glass's atoms and volume at 0 K. Springs kept the hot anions from pairing. So fast a quench leaves more disorder than a real glass has, and the composition may really crystallise or unmix.", "cells": 6, "density": {"method": "The volume that VASP's r²SCAN+rVV10 gave after the learned potential's quench.", "known_error": "It was 4% from the measured density (root mean square) in 45 oxide glasses and dense films.", "g_per_cm3": 7.04}, "thermal_conductivity": {"method": "Calculated by the harmonic theory of Allen and Feldman, in r²SCAN+rVV10 without spin, by our plane-wave PAW DFT code. That relaxed each cell's atoms again at its volume, to 0.003 eV/Å, and found its force constants by perturbation theory, at 500 eV and Γ. They were interpolated to 4×4×4 wavevectors, with the long-ranged forces of the Born charges. A mode's diffusivity sums its couplings to the others by the heat flux, and we gave that sum's delta function a Gaussian's standard deviation of 1.2 meV, which is four spacings of the lower half of the modes. The modes have Bose–Einstein statistics, and the structure is frozen at every temperature. Anharmonicity, the long free paths of sound waves, any electrons' heat and a film's interfaces are left out.", "known_error": "It usually reads low, and it failed its check on films. For about 55 bulk oxide glasses at room temperature, it gave a median 0.8 of the measured value, and 0.65 to 1.1 for eight in ten. About a quarter of those were measured as diffusivities, which we multiplied by our own heat capacities. For 19 oxide and nitride films the median was 0.8 too, but that range was 0.5 to 1.6, and it predicted the changes between one laboratory's films no better than assuming none. In–Zn and In–Ga–Zn oxides read 0.45 to 0.75, and no oxide of Hf or Zr could be checked. Other temperatures are nearly unchecked, and the cold values can be much lower still, as Si₃N₄'s was at 100 K.", "numerical_tests": "In tests on three to fourteen oxide cells each, other k-points, a higher cutoff or HSE06 moved the value at 300 K by under 2%. Twice the atoms moved Al₂O₃'s by 2%, and SiO₂'s by −1 ± 8%. VASP's force constants, with our own sum, agreed within 3% in two cells.", "cautions": ["Some of these results are doubtful; see the notes after them."], "at_300_k_w_per_m_k": 0.911, "its_standard_error_over_the_cells": 0.01, "by_cell_at_300_k_w_per_m_k": {"1": 0.901, "2": 0.885, "3": 0.938, "4": 0.916, "5": 0.881, "6": 0.946}, "thermal_diffusivity_at_300_k_mm2_per_s": 0.348, "by_temperature_w_per_m_k": {"100 K": 0.402, "150 K": 0.585, "200 K": 0.728, "250 K": 0.834, "300 K": 0.911, "400 K": 1.01, "500 K": 1.06, "600 K": 1.1}, "notes_on_the_results": {"cautions": ["In cell 6, some interpolated modes away from Γ are imaginary, and are left out."]}}, "minimum_thermal_conductivity": {"method": "Cahill and Pohl's formula, for comparison, with the speeds of sound from Voigt's averages of VASP's r²SCAN+rVV10 elastic constants. For those a learned potential proposed how the ions follow a strain.", "known_error": "For about 75 oxides and nitrides, the value at 300 K was a median 1.0 times the measured one, and 0.7 to 1.6 for eight in ten. Such cells' Young's moduli average about a fifth under the measured ones, so the speeds are probably a tenth low.", "longitudinal_and_transverse_speeds_km_per_s": [5.31, 2.77], "at_300_k_w_per_m_k": 1.0, "at_high_temperature_w_per_m_k": 1.2}, "thermodynamics": {"method": "Our harmonic sums over the same r²SCAN+rVV10 modes of our DFT code, at constant volume.", "known_error": "They weren't checked against measurements. They leave out anharmonicity, expansion, the glass transition and the configurational entropy.", "heat_capacity_j_per_g_k": {"100 K": 0.143, "150 K": 0.223, "200 K": 0.287, "250 K": 0.336, "300 K": 0.371, "400 K": 0.418, "500 K": 0.444, "600 K": 0.46}, "vibrational_entropy_at_300_k_j_per_k_and_mole_of_atoms": 18.6, "zero_point_energy_mev_per_atom": 71.5}, "vibrations": {"method": "Our sums over the same harmonic r²SCAN+rVV10 modes and Allen–Feldman diffusivities of our DFT code, with the cells pooled. A participation ratio is 1 where all atoms share a mode's energy equally.", "known_error": "They weren't checked against measurements. In four cells of various glasses, VASP's wavenumbers agreed within about 5 cm⁻¹ (root mean square). So small a cell describes the lowest band poorly, and overstates a localised mode's participation ratio.", "columns": ["per cent of the modes", "their mean diffusivity in mm²/s", "per cent of the conductivity at 300 K", "their mean participation ratio at Γ", "per cent of the infrared intensity at Γ, by the Born charges of every cell"], "by_wavenumber_per_cm": {"0 to 50": [1.4, 0.947, 5.0, 0.16, 0.1], "50 to 100": [6.7, 0.481, 12.3, 0.19, 0.6], "100 to 150": [8.3, 0.366, 11.4, 0.24, 1.6], "150 to 200": [8.0, 0.346, 10.2, 0.36, 3.5], "200 to 250": [7.9, 0.325, 9.0, 0.41, 6.9], "250 to 300": [7.8, 0.32, 8.4, 0.41, 8.6], "300 to 350": [7.9, 0.329, 8.3, 0.41, 11.2], "350 to 400": [7.6, 0.322, 7.3, 0.41, 11.0], "400 to 450": [7.3, 0.317, 6.5, 0.39, 11.7], "450 to 500": [7.2, 0.309, 5.7, 0.37, 11.1], "500 to 550": [6.5, 0.295, 4.5, 0.34, 8.3], "550 to 600": [5.6, 0.294, 3.5, 0.32, 8.1], "600 to 650": [4.4, 0.302, 2.6, 0.3, 5.3], "650 to 700": [3.4, 0.318, 1.9, 0.3, 3.6], "700 to 750": [3.0, 0.339, 1.5, 0.29, 2.8], "750 to 800": [3.1, 0.269, 1.1, 0.22, 2.0], "800 to 850": [2.4, 0.23, 0.7, 0.15, 1.7], "850 to 900": [1.2, 0.149, 0.2, 0.07, 1.5], "900 to 950": [0.3, 0.102, 0.0, 0.04, 0.4]}}, "dielectric_response": {"method": "Perturbation theory in r²SCAN+rVV10 by our DFT code, on a shifted 2×2×2 mesh, with the ions' part from the harmonic modes at Γ. One soft mode can dominate that part in a cell, so these are medians over every cell.", "known_error": "These weren't themselves checked against measurements. In 356 oxide cells both constants were a median 2% above those of a method in VASP, whose static constant erred by about 25% against measured oxides. That one was 1.6 to 1.8 times too high for five of nine films with much La or Zr, and only 0.4 to 0.6 of the four highest measured constants, those of Nb₂O₅, SrTa₂O₆, LaLuO₃ and a bismuth borate.", "electronic_dielectric_constant": 4.93, "static_dielectric_constant": 23.7, "mean_born_charges_e": {"Hf": 5.27, "O": -2.55, "Ti": 4.94}}, "run_times": ["r²SCAN+rVV10 relaxation, perturbation theory with a field and Allen–Feldman sums in our DFT code, 6 runs (102 atoms): 599 to 961 s each on 16 vCPUs (AMD EPYC)."]}